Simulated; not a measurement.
{"formula": "Hf2ZnIn", "space_group": "I4/mmm", "property": "optical response and colour of a metal", "method": {"name": "r²SCAN", "program": "dft", "known_error": "In our tests on 21 metals, its reflectance near 633 nm missed the measured one by 4 percentage points in the median, but by 19 to 28 in copper, TiN and AuAl₂, and in an earlier test by 38 in VN."}, "notes": ["The spectrum is that of independent particles, without local fields or spin–orbit coupling. The free electrons' damping isn't calculated, but taken as 0.1 eV. The transitions between bands are smeared by 0.1 eV, and their lifetimes, which would smooth peaks and dips, are left out.", "A reflectance is a flat surface's at normal incidence, and the colour is that of its mirror reflection in daylight. They and ε are means over polarisations. The film is free-standing and has that mean ε, and the sunlight is AM1.5G. The sphere is far smaller than the wavelength, and a value for a range is a mean over photon energy.", "The lowest plasmon is taken as the first energy at which ε₁ rises through zero with an ε₂ under 2, or under 5 if that zero is sharp. The strongest peak of energy loss can lie far higher. Over 8 eV ε₁ often grazes zero, so the plasmon can be many eV wide, and another zero could have counted. Its energy hasn't been tested against measurement."], "structure": {"cell": {"a": 4.321, "c": 8.393}, "sites": [["Hf", "4d", 0, 0.5, 0.25], ["Zn", "2a", 0, 0, 0], ["In", "2b", 0, 0, 0.5]], "relaxed_in": "r²SCAN", "starting_structure": "a calculated one from the Alexandria database"}, "values": {"unscreened_plasma_energy_of_free_electrons_eV": 4.6, "least_unscreened_plasma_energy_over_polarisations_eV": 3.54, "polarisation_of_plasmon_and_onset": "across c", "lowest_plasmon_eV": 14.09, "interband_onset_eV": null, "reflectance_percent": {"450 nm": 44, "550 nm": 46, "633 nm": 50, "650 nm": 50}, "permittivity_at_633_nm": {"ε1": -0.05, "ε2": 16}, "interband_ε2": {"0.5 eV": 65, "0.75 eV": 39, "1 eV": 21, "1.25 eV": 19, "1.5 eV": 18, "2 eV": 15, "3 eV": 14, "5 eV": 9.0}, "plasmonic_quality_−ε1/ε2_at_633_nm": 0.0, "colour_CIELAB": {"L*": 74, "a*": 2, "b*": 3, "C*": 4}, "sunlight_absorbed_by_an_opaque_piece_percent": 44, "daylight_through_a_10_nm_film_percent": 31, "width_of_hyperbolic_range_eV": 0.0, "absorption_of_a_small_sphere_in_water_um2_per_um3": {"400 to 700 nm": 16, "700 to 1350 nm": 6.7}, "mean_interband_ε2_from_800_to_2500_nm": 29}, "ground_state": {"method": "r²SCAN", "program": "dft", "energy_above_hull_meV_per_atom": 62, "magnetic_order": "none"}, "notes_on_the_results": {"notes": ["The free electrons' plasma energy is 4.60 eV (5.0 across c and 3.5 along c). The plasmon is given for light polarised across c, where the crystal conducts best. That polarisation's ε₁ first rises through zero at 2.00 eV, but with an ε₂ of 13 that is too damped to count as a plasmon. The lowest zero that is sharp, or has little loss, is the plasmon at 14.09 eV.", "For light polarised across c, the ε₂ of the transitions between bands is already over 1 at 0.3 eV, the lowest energy that is looked at, so no onset is given. A clear window, in which it stays under 1 just above the plasmon, is looked for only where the plasmon lies under 5 eV.", "At 633 nm, by axis, ε is −0.38 + 14i across c and 0.62 + 20i along c. Depending on the polarisation, it reflects 48% across c and 53% along c, a contrast of 5 points.", "The absorption of a small sphere of it in water has no strong, clear peak between 0.5 and 5 eV, but rises to 52 μm² per μm³ by 5 eV. The sphere's plasmon needs ε₁ near −3.5 and a small ε₂.", "From 3.89 eV to 5.43 eV, ε₁ is negative for one polarisation and positive for another, and that is the widest of several such stretches. But to count as hyperbolic it has to be larger in size than ε₂ in both, and no such range is 0.05 eV wide. Within that stretch it comes nearest at 4.71 eV, where ε is −1.6 + 9.6i across c and 1.3 + 8.3i along c."]}, "run_times": {"this_property": ["r²SCAN single point with independent-particle optics (4 atoms, 800 k-points, 400-point k-mesh for the optics, 74 bands, k·p interpolation between the k-points): 41 s on 4 vCPUs (Intel Xeon)."]}}